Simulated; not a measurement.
{"material": "amorphous In₀.₇Sc₀.₃O₁.₂₉N₀.₁₄ on Si", "family": "amorphous insulators on silicon, germanium and other cubic channels", "design": {"channel": "Si", "host": "In", "guest": "Sc", "share": 0.3, "nitrogen": 0.1}, "what": "one cell of amorphous In₀.₇Sc₀.₃O₁.₂₉N₀.₁₄", "formula": "In33Sc14N7O60", "method": "Quenched from the melt with the learned potential PET-MAD, which also gave the vibrations, and relaxed with its cell in r²SCAN (our DFT code). The gap with vibrations is from one snapshot, so its difference from the gap at rest is noisy. A gap is at Γ. It passes over one filled level for every 20 anions, and up to as many empty ones that are spread over fewer than ten atoms. The optical permittivity is from r²SCAN in VASP.", "check_against_measurements": {"summary": "This method failed its check, against internal photoemission from one group on 12 channels and photoemission from seven groups on silicon. Between channels, a change in the insulator's conduction edge over the channel's valence edge was 0.68 eV off (root mean square), where 0.5 was allowed and predicting no change gives 0.70. A change of insulator was 0.69 eV off for electrons, against 0.64, and 0.87 for holes, against 0.92. Without silica, both were about twice as far off as predicting no change. Against internal photoemission, the conduction edges of insulators other than silica lay 0.5 eV too low on silicon, on average, and 0.5 eV too high on germanium. Barriers for holes were 0.7 eV too high on average, and Al₂O₃'s and HfO₂'s on silicon 0.9 to 2.3 eV too high. Nine of the alloy channels weren't compared, SiGe among them. The channel's gap, which the barrier for electrons subtracts, is unchecked, as are the density, the permittivity and the bonds.", "properties": {}}, "caveats": ["By our own rule, a cell is partly crystallised if its cations' strongest Bragg peak is over half a perfect crystal's. Glassy ones have 0.15 to 0.4 of it, and some lie between.", "The hybrid's gaps of these glasses can miss those of real films by about 2 eV either way. Silica's is 9.9 eV against a measured 8.9 (Afanas'ev and Stesmans, 2000)."], "quench_ps": 14.7, "partly_crystallised": false, "density_g_cm3": 5.888, "optical_permittivity_zz": 4.665, "gap_ev": {"r2scan": 1.629, "hse06": 2.445, "dielectric_dependent_pbe0": 2.874, "dielectric_dependent_pbe0_with_vibrations": 2.714}, "cations": {"In": {"anions_around": 5.152, "median_bond_angstrom": 2.168}, "Sc": {"anions_around": 5.643, "median_bond_angstrom": 2.125}}, "largest_force_left_ev_angstrom": 0.04, "structure_from_learned_potential": {"lattice_angstrom": [[11.613, 0.0, 0.0], [0.0, 11.613, 0.0], [0.0, 0.0, 11.613]], "sites_fractional": [["O", 0.1657, 0.612, 0.3428], ["O", 0.7961, 0.3683, 0.7473], ["O", 0.8168, 0.9673, 0.5004], ["O", 0.4758, 0.2441, 0.3894], ["In", 0.5604, 0.6688, 0.7795], ["In", 0.5379, 0.1058, 0.739], ["In", 0.6911, 0.6122, 0.0041], ["In", 0.4094, 0.8929, 0.5981], ["O", 0.2605, 0.9719, 0.5531], ["Sc", 0.9192, 0.8253, 0.0784], ["N", 0.355, 0.0772, 0.7825], ["In", 0.7844, 0.5296, 0.6534], ["Sc", 0.9607, 0.2814, 0.7597], ["N", 0.7366, 0.2334, 0.0318], ["O", 0.7251, 0.7158, 0.8597], ["Sc", 0.8897, 0.8158, 0.4193], ["In", 0.2387, 0.7732, 0.3993], ["O", 0.7062, 0.2054, 0.4281], ["O", 0.206, 0.0645, 0.2079], ["In", 0.354, 0.9659, 0.1566], ["O", 0.3332, 0.3937, 0.8929], ["In", 0.1695, 0.6607, 0.1708], ["O", 0.5673, 0.5911, 0.1422], ["In", 0.682, 0.8926, 0.8945], ["O", 0.99, 0.73, 0.9339], ["O", 0.0528, 0.7924, 0.1736], ["In", 0.0587, 0.9743, 0.2502], ["Sc", 0.4126, 0.3253, 0.5221], ["O", 0.3148, 0.8004, 0.7575], ["O", 0.9896, 0.1275, 0.3434], ["O", 0.5974, 0.4997, 0.8681], ["N", 0.7934, 0.9142, 0.7493], ["O", 0.8769, 0.9241, 0.2647], ["In", 0.6889, 0.8778, 0.1975], ["O", 0.2487, 0.3351, 0.2454], ["O", 0.2456, 0.2268, 0.479], ["N", 0.7897, 0.4475, 0.2573], ["O", 0.1889, 0.2011, 0.972], ["O", 0.39, 0.7314, 0.5088], ["In", 0.713, 0.6229, 0.2674], ["In", 0.8967, 0.7701, 0.7689], ["In", 0.873, 0.1107, 0.0127], ["O", 0.3036, 0.791, 0.2308], ["Sc", 0.8366, 0.3658, 0.1103], ["O", 0.3814, 0.4678, 0.4248], ["O", 0.1724, 0.7389, 0.5717], ["O", 0.7724, 0.4237, 0.5065], ["O", 0.7174, 0.7786, 0.3656], ["In", 0.4339, 0.7137, 0.1026], ["O", 0.8241, 0.4814, 0.982], ["In", 0.5083, 0.5933, 0.5128], ["In", 0.8833, 0.0533, 0.6791], ["Sc", 0.7266, 0.2716, 0.5986], ["O", 0.5847, 0.5266, 0.3673], ["O", 0.5313, 0.2602, 0.8514], ["O", 0.1992, 0.5912, 0.8167], ["O", 0.896, 0.2235, 0.5988], ["In", 0.9059, 0.4665, 0.3875], ["In", 0.3637, 0.2009, 0.9244], ["O", 0.0804, 0.8739, 0.4048], ["Sc", 0.5509, 0.0907, 0.3977], ["In", 0.2041, 0.4499, 0.4057], ["O", 0.5768, 0.3344, 0.2048], ["In", 0.6777, 0.9075, 0.6051], ["O", 0.6623, 0.0554, 0.2531], ["O", 0.4216, 0.1399, 0.0872], ["O", 0.1774, 0.5154, 0.5884], ["Sc", 0.4694, 0.4031, 0.7675], ["O", 0.55, 0.0066, 0.8965], ["N", 0.7753, 0.7239, 0.1253], ["O", 0.3391, 0.5484, 0.1385], ["In", 0.4562, 0.4625, 0.2363], ["In", 0.2457, 0.1341, 0.6479], ["O", 0.414, 0.0298, 0.3185], ["O", 0.0513, 0.0604, 0.603], ["In", 0.1232, 0.0403, 0.9231], ["O", 0.3411, 0.3194, 0.6789], ["N", 0.5391, 0.0199, 0.5613], ["O", 0.1123, 0.2619, 0.6732], ["O", 0.0068, 0.9954, 0.0559], ["In", 0.981, 0.5462, 0.9033], ["In", 0.5911, 0.1709, 0.1188], ["Sc", 0.2835, 0.6517, 0.6688], ["In", 0.1725, 0.7819, 0.8832], ["In", 0.305, 0.1736, 0.3141], ["In", 0.1343, 0.3072, 0.1075], ["O", 0.0863, 0.9103, 0.7923], ["O", 0.6493, 0.6389, 0.6182], ["O", 0.5138, 0.8728, 0.1365], ["Sc", 0.6613, 0.3628, 0.3577], ["In", 0.048, 0.209, 0.494], ["O", 0.9527, 0.1321, 0.8467], ["O", 0.047, 0.3722, 0.417], ["In", 0.1935, 0.4097, 0.7389], ["O", 0.7102, 0.1424, 0.7098], ["N", 0.9366, 0.5958, 0.7241], ["O", 0.9664, 0.2587, 0.1066], ["O", 0.7794, 0.9499, 0.0344], ["O", 0.9228, 0.6345, 0.4402], ["In", 0.8207, 0.0791, 0.3566], ["Sc", 0.0325, 0.6364, 0.5733], ["O", 0.5599, 0.3536, 0.6117], ["O", 0.4337, 0.5626, 0.6863], ["O", 0.9559, 0.8003, 0.5896], ["Sc", 0.2607, 0.5255, 0.9763], ["O", 0.2583, 0.6983, 0.0128], ["O", 0.4948, 0.7481, 0.9315], ["In", 0.6928, 0.3407, 0.8901], ["Sc", 0.1032, 0.9009, 0.5921], ["Sc", 0.4108, 0.9026, 0.8699], ["O", 0.0516, 0.3925, 0.8527], ["O", 0.1102, 0.4981, 0.0622], ["O", 0.2734, 0.934, 0.978], ["O", 0.5401, 0.8395, 0.7176]]}, "structure_after_r2scan": {"lattice_angstrom": [[11.827, -0.016, -0.09], [-0.016, 11.546, -0.177], [-0.09, -0.177, 11.313]], "sites_fractional": [["O", 0.1724, 0.6226, 0.3586], ["O", 0.8087, 0.3763, 0.7469], ["O", 0.8267, 0.9729, 0.4928], ["O", 0.4764, 0.2389, 0.3945], ["In", 0.5624, 0.6616, 0.7872], ["In", 0.5449, 0.1022, 0.7388], ["In", 0.6915, 0.6069, 0.0108], ["In", 0.4118, 0.9014, 0.625], ["O", 0.2664, 0.9537, 0.5378], ["Sc", 0.9126, 0.8271, 0.0845], ["N", 0.3641, 0.0695, 0.7636], ["In", 0.787, 0.5375, 0.6577], ["Sc", 0.9643, 0.2813, 0.7593], ["N", 0.7367, 0.2317, 0.0295], ["O", 0.721, 0.7176, 0.8694], ["Sc", 0.9035, 0.816, 0.4101], ["In", 0.2514, 0.7945, 0.4138], ["O", 0.7026, 0.203, 0.4244], ["O", 0.201, 0.0664, 0.2081], ["In", 0.3406, 0.9646, 0.1542], ["O", 0.3285, 0.3962, 0.899], ["In", 0.1638, 0.6661, 0.1836], ["O", 0.5664, 0.5946, 0.1522], ["In", 0.6863, 0.9013, 0.8677], ["O", 0.9892, 0.735, 0.9371], ["O", 0.0452, 0.7936, 0.1805], ["In", 0.0558, 0.9808, 0.2516], ["Sc", 0.4134, 0.3261, 0.5273], ["O", 0.3175, 0.8032, 0.7675], ["O", 0.9806, 0.1347, 0.336], ["O", 0.6069, 0.4888, 0.8699], ["N", 0.7938, 0.907, 0.7255], ["O", 0.8746, 0.9245, 0.2562], ["In", 0.6734, 0.8866, 0.1631], ["O", 0.2435, 0.3388, 0.2406], ["O", 0.246, 0.2267, 0.4727], ["N", 0.7809, 0.4492, 0.2541], ["O", 0.1854, 0.2001, 0.9602], ["O", 0.3951, 0.7331, 0.5245], ["In", 0.7088, 0.6285, 0.285], ["In", 0.9102, 0.7775, 0.7659], ["In", 0.8722, 0.1123, 0.0114], ["O", 0.3084, 0.7964, 0.2407], ["Sc", 0.8366, 0.3692, 0.1041], ["O", 0.383, 0.4648, 0.4242], ["O", 0.1741, 0.7395, 0.5801], ["O", 0.7717, 0.4238, 0.5077], ["O", 0.7221, 0.7748, 0.4069], ["In", 0.4283, 0.7081, 0.1149], ["O", 0.8338, 0.4932, 0.9878], ["In", 0.5053, 0.5924, 0.5175], ["In", 0.8846, 0.0483, 0.6649], ["Sc", 0.7291, 0.2747, 0.5976], ["O", 0.5854, 0.5226, 0.3742], ["O", 0.5222, 0.2561, 0.8679], ["O", 0.2002, 0.5961, 0.8198], ["O", 0.8941, 0.2168, 0.5945], ["In", 0.9019, 0.4606, 0.3835], ["In", 0.3562, 0.1906, 0.9177], ["O", 0.08, 0.8783, 0.4049], ["Sc", 0.5499, 0.0829, 0.3956], ["In", 0.2065, 0.4522, 0.4012], ["O", 0.5677, 0.3275, 0.1993], ["In", 0.687, 0.8714, 0.5676], ["O", 0.6535, 0.0519, 0.241], ["O", 0.4095, 0.1424, 0.0896], ["O", 0.1865, 0.5153, 0.5889], ["Sc", 0.4674, 0.4003, 0.7823], ["O", 0.5562, 0.0161, 0.9119], ["N", 0.7648, 0.7298, 0.1407], ["O", 0.3379, 0.5497, 0.1474], ["In", 0.4569, 0.4604, 0.2363], ["In", 0.246, 0.1347, 0.638], ["O", 0.4123, 0.0282, 0.3152], ["O", 0.0626, 0.0641, 0.6008], ["In", 0.1136, 0.0389, 0.9229], ["O", 0.3404, 0.3142, 0.6841], ["N", 0.5542, 0.0011, 0.5616], ["O", 0.1114, 0.2675, 0.6691], ["O", 0.0016, 0.9958, 0.0571], ["In", 0.9816, 0.551, 0.9011], ["In", 0.5817, 0.1667, 0.0908], ["Sc", 0.2889, 0.6528, 0.671], ["In", 0.1755, 0.7837, 0.886], ["In", 0.3118, 0.1802, 0.3024], ["In", 0.1313, 0.3182, 0.0926], ["O", 0.08, 0.9035, 0.7898], ["O", 0.6493, 0.6447, 0.622], ["O", 0.4955, 0.8779, 0.0995], ["Sc", 0.6579, 0.3587, 0.3509], ["In", 0.0486, 0.213, 0.4894], ["O", 0.9536, 0.1282, 0.8431], ["O", 0.0468, 0.3829, 0.4271], ["In", 0.1959, 0.4121, 0.7416], ["O", 0.71, 0.1667, 0.7367], ["N", 0.9443, 0.5997, 0.7166], ["O", 0.9679, 0.2652, 0.099], ["O", 0.7797, 0.9488, 0.0216], ["O", 0.9292, 0.6339, 0.4226], ["In", 0.8155, 0.0783, 0.3476], ["Sc", 0.0418, 0.633, 0.56], ["O", 0.5607, 0.3435, 0.6231], ["O", 0.4354, 0.5552, 0.6893], ["O", 0.9626, 0.8001, 0.5815], ["Sc", 0.2609, 0.5346, 0.9813], ["O", 0.2492, 0.7068, 0.0277], ["O", 0.4674, 0.7097, 0.9341], ["In", 0.6943, 0.3165, 0.8708], ["Sc", 0.1056, 0.9005, 0.5935], ["Sc", 0.4263, 0.8849, 0.8965], ["O", 0.0552, 0.3943, 0.8586], ["O", 0.1121, 0.5061, 0.0675], ["O", 0.2684, 0.94, 0.9735], ["O", 0.5391, 0.8416, 0.7519]]}, "run_times": ["r²SCAN and HSE06 on the channel's crystal in our DFT code (8 atoms): 26 s on 16 vCPUs (Intel Xeon).", "melt, quench and vibrations of the glass with PET-MAD, 6 runs (114 atoms): 2,376 to 3,893 s each on 4 vCPUs (AMD EPYC).", "r²SCAN relaxation of the glass in our DFT code, 6 runs (114 atoms): 214 to 729 s each on 16 vCPUs (AMD EPYC, Intel Xeon).", "levels of the glass in our DFT code, once with HSE06 and twice with dielectric-dependent PBE0, 6 runs (114 atoms): 359 to 646 s each on 16 vCPUs (AMD EPYC).", "melt and quench of the insulator on the channel with PET-MAD, 10 runs (232 atoms): 570 to 1,318 s each on 16 vCPUs (AMD EPYC, Intel Xeon).", "r²SCAN relaxation of the stack in our DFT code, 10 runs (232 atoms): 145 to 749 s each on 16 vCPUs (AMD EPYC, Intel Xeon)."]}